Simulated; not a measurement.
{"formula": "CsRbNiH6", "space_group": "P3m1", "property": "relaxed structure and formation energy", "method": {"name": "r²SCAN+rVV10", "program": "dft", "known_error": "On layered crystals in our tests, it missed measured formation enthalpies by 0.08 eV per atom and volumes by 1.9% on average. Its competing phases and elements may have used any of our builds. Put on one zero, their energies agreed within 0.13 meV per atom in nine of ten, but about one magnetic run in fifty ended in another state."}, "notes": ["A learned potential took the relaxation's first steps, and DFT finished it. No distortion of lower symmetry was looked for, except any that an order of spins or orbitals brings, so the crystal may be unstable against one.", "The hull is built from a list of measured and predicted phases of these elements, in the same method. Most of those were relaxed by a learned potential and then loosely by DFT, which in a few left the potential's cell as it was.", "In our tests the cohesive energies of 22 transition metals missed by 0.4 eV per atom on average, and a compound carries its elements' errors in proportion.", "The formation energy leaves out zero-point energy, which matters with so much hydrogen.", "A label such as H1 counts that element's sites, in the structure's order.", "Our list of phases has no other structure of this formula, so none was compared.", "The gap in r²SCAN+rVV10 is typically 20 to 30% too narrow, by our tests."], "values": {"formation_energy_eV_per_atom": -0.237, "energy_above_hull_meV_per_atom": 39, "cohesive_energy_eV_per_atom": 2.52, "band_gap_eV": 3.52, "gap_is_direct": false, "least_direct_gap_eV": 3.58, "density_g_per_cm3": 3.37, "volume_Å3_per_atom": 15.5, "magnetic_order": "none", "dimensions_of_bonding": 3, "is_polar": true, "nearest_neighbours_Å": {"Ni–H": 1.5, "Rb–H": 2.89, "Cs–H": 2.98}, "neighbours": {"Cs": "12 H (6 at 2.98, 3 at 3.19 and 3 at 3.27 Å)", "Rb": "9 H (6 at 2.89 and 3 at 2.94 Å)", "Ni": "6 H at 1.50 Å [NiH₆ octahedron]", "H1": "1 Ni at 1.50 Å, 1 Rb at 2.94 Å and 2 Cs at 2.98 Å", "H2": "1 Ni at 1.50 Å, 2 Rb at 2.89 Å and 2 Cs at 3.19 and 3.27 Å"}, "shortest_distances_of_other_pairs_Å": {"Rb–Ni": 3.5, "Cs–Ni": 3.69, "Cs–Rb": 3.87}, "lowest_mixture_of_other_formulas": [{"formula": "Cs2NiH6", "space_group": "Fm-3m", "share_of_atoms": 0.5, "formation_energy_eV_per_atom": -0.279, "structure_is_by_analogy": true}, {"formula": "Rb2NiH6", "space_group": "Fm-3m", "share_of_atoms": 0.5, "formation_energy_eV_per_atom": -0.274, "structure_is_by_analogy": true}], "energy_above_that_mixture_meV_per_atom": 39}, "structure": {"cell": {"a": 5.662, "c": 5.024}, "sites": [["Cs", "1a", 0, 0, 0], ["Rb", "1b", "1/3", "2/3", 0.4124], ["Ni", "1c", "2/3", "1/3", 0.6607], ["H", "3d", 0.542, 0.458, 0.8335], ["H", "3d", 0.7924, 0.2076, 0.4899]], "relaxed_in": "r²SCAN+rVV10", "before_relaxation": {"source": "a calculated one from the Alexandria database", "space_group": "P3m1", "cell": {"a": 5.763, "c": 5.473}, "sites": [["Cs", "1a", 0, 0, 0], ["Rb", "1b", "1/3", "2/3", 0.4715], ["Ni", "1c", "2/3", "1/3", 0.6768], ["H", "3d", 0.5434, 0.4566, 0.8384], ["H", "3d", 0.7915, 0.2085, 0.5176]]}}, "notes_on_the_results": {"notes": ["The crystal's strongest bonds, judged by their lengths, formed layers before its relaxation, and now form a three-dimensional network. A bond that joins them, Cs–H, has shortened from 3.52 to 3.19 Å.", "The formation energy is relative to bcc Cs, bcc Rb, ferromagnetic fcc Ni and H₂ molecules.", "No moments survive from a start with parallel spins.", "The band gap is indirect, from K to M. The least direct gap lies at M."]}, "run_times": {"relaxation_and_ground_state": ["The learned potential PET-OMat, first guess at the structure, which DFT may not use (9 atoms): 8 s on 4 vCPUs (Intel Xeon).", "r²SCAN+rVV10 single point, 2 runs (9 atoms): 12 s (80 k-points, spin-polarised) and 17 s (384 k-points) on 4 vCPUs (Intel Xeon).", "r²SCAN+rVV10 relaxation, 2 runs (9 atoms, 80 k-points): 7 s (2 steps) and 15 s (7 steps) on 4 vCPUs (Intel Xeon).", "r²SCAN+rVV10 single point with band energies, 2 runs (9 atoms, 80 k-points): 8 s (bands at 21 k-points) and 15 s (bands at 75 k-points) on 4 vCPUs (Intel Xeon).", "Together these used 5.5 vCPU-minutes."]}}